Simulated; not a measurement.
{"formula": "BaF4", "space_group": "P2_1/m", "property": "Seebeck coefficient against doping and temperature", "of": {"carriers": "holes"}, "method": {"name": "Boltzmann equation at a constant relaxation time, on r²SCAN's bands with spin–orbit coupling", "program": "The DFT code and BoltzTraP2 26.3.1", "known_error": "In our only tests with gaps over 1 eV in r²SCAN, on three oxides and TiCoSb, whose gaps reach 2.2 eV, it fell short of all 14 measured coefficients, typically by a third."}, "notes": ["BoltzTraP2 interpolated the bands from 685 k-points that symmetry leaves distinct, and misses further points near the edges by about 3 meV.", "Each mass is that of one parabolic band with as many holes and the same conductivity or Seebeck coefficient.", "While one sign of carrier conducts, the coefficient depends on how the relaxation time changes with energy, and not on its length. The second set of values has scattering in proportion to the density of states, which in doped crystals missed measurements by more, nearly always falling short, and sometimes had the wrong sign.", "Doping only moves the Fermi level in the static crystal's bands, which is crude at 10²¹ per cm³. Phonon drag and polarons are left out, and whether the crystal can be so doped or so heated isn't calculated.", "The remaining notes are on the crystal's structure and ground state.", "The gap of a halide in r²SCAN is typically 25 to 35% too narrow, by our tests."], "caution": "Some of these results are doubtful; see the notes after them.", "structure": {"cell": {"a": 4.569, "b": 4.696, "c": 6.552, "beta": 92.22}, "sites": [["Ba", "2e", 0.2491, 0.25, 0.2516], ["F", "2e", 0.1072, 0.25, 0.6792], ["F", "2e", 0.3976, 0.25, 0.8244], ["F", "2e", 0.7352, 0.25, 0.4928], ["F", "2e", 0.7657, 0.25, 0.0082]], "relaxed_in": "r²SCAN", "starting_structure": "a calculated one from the Open Quantum Materials Database"}, "values": {"net_doping_per_cm3": [1e+18, 1e+19, 1e+20, 1e+21], "seebeck_coefficient_microvolt_per_K": {"300 K": [777, 578, 380, 184], "600 K": [832, 634, 435, 237], "900 K": [865, 666, 468, 269]}, "seebeck_coefficient_with_scattering_by_density_of_states_microvolt_per_K": {"300 K": [758, 560, 362, 170], "600 K": [810, 611, 413, 213], "900 K": [838, 640, 441, 241]}, "seebeck_coefficient_by_axis_microvolt_per_K": {"best conducting": {"300 K": [776, 578, 380, 184], "600 K": [830, 632, 433, 234], "900 K": [861, 662, 464, 265]}, "second": {"300 K": [782, 584, 386, 190], "600 K": [870, 672, 474, 279], "900 K": [923, 725, 527, 331]}, "third": {"300 K": [789, 591, 393, 199], "600 K": [880, 682, 484, 289], "900 K": [930, 732, 533, 336]}}, "conductivity_over_relaxation_time_1e18_per_ohm_m_s": {"300 K": [0.024, 0.24, 2.4, 23], "600 K": [0.019, 0.19, 1.9, 19], "900 K": [0.014, 0.14, 1.4, 14]}, "conductivity_over_relaxation_time_by_axis_1e18_per_ohm_m_s": {"best conducting": {"300 K": [0.07, 0.7, 6.9, 67], "600 K": [0.056, 0.56, 5.6, 53], "900 K": [0.041, 0.41, 4.1, 39]}, "second": {"300 K": [0.0014, 0.014, 0.14, 1.4], "600 K": [0.0013, 0.013, 0.13, 1.3], "900 K": [0.0013, 0.013, 0.13, 1.2]}, "third": {"300 K": [0.0012, 0.012, 0.12, 1.2], "600 K": [0.0013, 0.013, 0.13, 1.3], "900 K": [0.0012, 0.012, 0.12, 1.2]}}, "fermi_level_below_the_valence_band_top_eV": {"300 K": [-0.18, -0.12, -0.06, 0.01], "600 K": [-0.4, -0.29, -0.17, -0.04], "900 K": [-0.65, -0.47, -0.29, -0.11]}, "conductivity_mass_in_electron_masses": {"300 K": [1.2, 1.2, 1.2, 1.2], "600 K": [1.4, 1.4, 1.5, 1.5], "900 K": [2.0, 2.0, 2.0, 2.0]}, "seebeck_mass_in_electron_masses": {"300 K": [9.0, 9.0, 8.9, 8.4], "600 K": [6.9, 6.9, 6.9, 6.6], "900 K": [5.9, 5.9, 5.9, 5.7]}, "highest_power_factor_over_relaxation_time_1e10_W_per_m_K2_s": {"300 K": 79, "600 K": 100, "900 K": 100}, "doping_at_that_power_factor_per_cm3": {"300 K": 1e+21, "600 K": 1e+21, "900 K": 1e+21}, "seebeck_coefficient_at_that_power_factor_microvolt_per_K": {"300 K": 184, "600 K": 237, "900 K": 269}, "gap_of_these_bands_eV": 2.09}, "ground_state": {"method": "r²SCAN", "program": "dft", "energy_above_hull_meV_per_atom": 12, "magnetic_order": "none"}, "notes_on_the_results": {"notes": ["The bands have a gap of 2.09 eV, against a gap of 2.10 eV without spin–orbit coupling.", "Within 0.3 eV of their top, the valence bands have maxima at a point near k = (0.14, 0.11, 0.27) (one valley), at the zone-boundary point k = (0, 0.5, 0.5) (one valley, 0.02 eV lower), at a point near k = (0, 0.26, 0.5) (2 valleys, 0.03 eV lower), at the zone-boundary point k = (0, 0, 0.5) (one valley, 0.04 eV lower) and further off at other points. Here k is in the reciprocal axes of the conventional cell. Valleys with a barrier of under 15 meV between them count as one.", "The values without an axis are for grains of all orientations side by side. In so low a symmetry the axes are the conductivity's principal ones, which are found anew at each doping and temperature. It can conduct under 5% as well along the second and along the third as it does at best, so the coefficient there is of little use.", "The highest power factor is sought among the dopings of 10¹⁷ to 10²¹ per cm³ that give the coefficient the carriers' own sign, and leave the Fermi level within 0.5 eV of the gap. At 300, 600 and 900 K it is still rising at one of those limits.", "The remaining notes are on the crystal's structure and ground state.", "The crystal's structure is within 0.1 Å of space group R-3m.", "The crystal's relaxation began in space group P-1 with 10 atoms in the primitive cell, and ended within 0.03 Å of the higher symmetry of space group P2_1/m."]}, "run_times": {"this_property": ["r²SCAN+SOC single point with band energies, 3 runs (10 atoms, 64 k-points): from 20 s (bands at 132 k-points) to 34 s (bands at 304 k-points) on 16 vCPUs (AMD EPYC), summing to 84 s.", "BoltzTraP2, band interpolation and Boltzmann transport (10 atoms, 13 bands, 685 irreducible k-points): 14 s on 4 vCPUs (AMD EPYC).", "BoltzTraP2, band interpolation and search for valleys (10 atoms, 13 bands, 685 irreducible k-points): 10 s on 4 vCPUs (AMD EPYC).", "Together these used 24 vCPU-minutes."]}}